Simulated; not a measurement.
{"formula": "Cs2KLaCl6", "space_group": "P2_1/c", "property": "electric field gradients and quadrupole couplings", "method": {"name": "r²SCAN+rVV10", "program": "dft", "known_error": "In our tests on 74 crystals, 83 quadrupole couplings of various elements lay typically 10% from the measured ones, and within 25% four times in five, though small ones can be far off."}, "notes": ["The gradients are for atoms at rest. Vzz is the tensor's principal value of largest size. A coupling is the size of eQVzz/h, for the isotope's tabulated quadrupole moment Q (Stone, IAEA, INDC(NDS)-0833, 2021). A site's number counts its element's sites in the structure's order.", "The remaining notes are on the crystal's structure and ground state.", "The gap of a halide in r²SCAN+rVV10 is typically 25 to 35% too narrow, by our tests."], "caution": "Some of these results are doubtful; see the notes after them.", "values": {"sites": {"Cs": {"Vzz_1e21_V_per_m2": -2.35, "asymmetry": 0.87, "isotope": "133Cs", "quadrupole_coupling_size_MHz": 0.195, "highest_NQR_line_MHz": 0.038}, "K": {"Vzz_1e21_V_per_m2": 0.34, "asymmetry": 0.57, "isotope": "39K", "quadrupole_coupling_size_MHz": 0.5, "highest_NQR_line_MHz": 0.263}, "La": {"Vzz_1e21_V_per_m2": 1.07, "asymmetry": 0.34, "isotope": "139La", "quadrupole_coupling_size_MHz": 5.35, "highest_NQR_line_MHz": 1.13}, "Cl1": {"Vzz_1e21_V_per_m2": 1.52, "asymmetry": 0.67, "Vzz_axis": "towards a neighbouring La", "isotope": "35Cl", "quadrupole_coupling_size_MHz": 3.0, "highest_NQR_line_MHz": 1.61}, "Cl2": {"Vzz_1e21_V_per_m2": 1.81, "asymmetry": 0.71, "Vzz_axis": "towards a neighbouring La", "isotope": "35Cl", "quadrupole_coupling_size_MHz": 3.58, "highest_NQR_line_MHz": 1.93}, "Cl3": {"Vzz_1e21_V_per_m2": 1.56, "asymmetry": 0.43, "Vzz_axis": "towards a neighbouring La", "isotope": "35Cl", "quadrupole_coupling_size_MHz": 3.09, "highest_NQR_line_MHz": 1.59}}}, "structure": {"cell": {"a": 7.744, "b": 8.177, "c": 13.631, "beta": 124.06}, "sites": [["Cs", "4e", 0.2304, 0.0631, 0.7505], ["K", "2a", 0, 0, 0], ["La", "2d", 0.5, 0, 0.5], ["Cl", "4e", 0.1664, 0.1867, 0.4609], ["Cl", "4e", 0.2745, 0.7135, 0.4588], ["Cl", "4e", 0.339, 0.0189, 0.2602]], "relaxed_in": "r²SCAN+rVV10", "starting_structure": "a calculated one from the Alexandria database"}, "ground_state": {"method": "r²SCAN+rVV10", "program": "dft", "energy_above_hull_meV_per_atom": 26, "magnetic_order": "none"}, "notes_on_the_results": {"notes": ["By Löwdin's projections, Cl1's p orbital along the axis of Vzz holds 1.81 electrons, and the two across it 1.85 each on average; Cl2's p orbital along the axis of Vzz holds 1.80 electrons, and the two across it 1.86 each on average; Cl3's p orbital along the axis of Vzz holds 1.81 electrons, and the two across it 1.86 each on average. These counts move charge from anions to cations, so they compare only between sites with like neighbours, and to about 0.03 electron. In our tests an imbalance of under 0.2 electron followed the gradient poorly.", "Where the asymmetry is near 1, Vzz's sign and axis say little."]}, "run_times": {"this_property": ["r²SCAN+rVV10 single point with electric field gradients (20 atoms, 60 k-points): 16 s on 16 vCPUs (Intel Xeon).", "r²SCAN+rVV10 single point (20 atoms, 60 k-points): 24 s on 16 vCPUs (Intel Xeon).", "Together these used 11 vCPU-minutes."]}}